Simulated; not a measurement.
{"formula": "CsBaScBr6", "space_group": "P-31c", "property": "band gap", "method": {"name": "HSE06, without phonons or spin–orbit coupling, but for the values that name the coupling", "program": "dft"}, "structure": {"cell": {"a": 7.881, "c": 13.711}, "sites": [["Cs", "2b", 0, 0, 0], ["Ba", "2c", "1/3", "2/3", 0.25], ["Sc", "2d", "2/3", "1/3", 0.25], ["Br", "12i", 0.0517, 0.4042, 0.6355]], "relaxed_in": "r²SCAN+rVV10", "starting_structure": "a calculated one from the Alexandria database"}, "values": {"band_gap_eV": 4.93, "gap_type": "direct", "valence_top_at": "Γ", "conduction_bottom_at": "Γ", "least_direct_gap_eV": 4.93, "band_gap_with_spin_orbit_eV": 4.83}, "ground_state": {"method": "r²SCAN+rVV10", "program": "dft", "energy_above_hull_meV_per_atom": 100, "band_gap_eV": 3.9, "magnetic_order": "none"}, "notes_on_the_results": {"notes": ["The gap with spin–orbit coupling is HSE06's, less the 0.10 eV that the coupling takes from the gap in r²SCAN on this structure."], "on_the_method": {"known_error": "In our tests on ten ionic halides to which it gave 4 to 6 eV, HSE06 was 1.1 to 2.6 eV narrower than the measured band gap."}}, "run_times": {"this_property": ["HSE06 single point with band energies (18 atoms, 12 k-points, bands at 5 k-points): 32 s on 16 vCPUs (Intel Xeon).", "r²SCAN single point, 2 runs (18 atoms): 26 s (18 k-points) and 31 s (75 k-points) on 4 vCPUs (Intel Xeon).", "r²SCAN single point with band energies, 3 runs (18 atoms, 18 k-points): from 11 s (bands at 38 k-points) to 14 s (bands at 30 k-points) on 16 vCPUs (Intel Xeon), summing to 38 s.", "r²SCAN+SOC single point with band energies (18 atoms, 18 k-points, with a search for the band edges over many further k-points): 18 s on 16 vCPUs (Intel Xeon).", "Together these used 27 vCPU-minutes.", "Of these, the runs added for a study of the band edges with spin–orbit coupling (methods run: r²SCAN, r²SCAN+SOC) used 19 vCPU-minutes.", "A calculation may also rest on runs that weren't added for it."]}}